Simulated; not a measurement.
{"formula": "CsPbPuCl6", "space_group": "C2", "property": "electric field gradients and quadrupole couplings", "method": {"name": "r²SCAN+U (U = 1 eV on Pu)", "program": "dft", "known_error": "In our tests on 74 crystals, none a known magnet or with a U, 83 quadrupole couplings lay typically 10% from the measured ones, but small ones can be far off, and in four salts with nearly degenerate d orbitals Fe's Mössbauer splittings were mostly 1.6 to 3 times too large."}, "notes": ["The gradients are for atoms at rest. Vzz is the tensor's principal value of largest size. A coupling is the size of eQVzz/h, for the isotope's tabulated quadrupole moment Q (Stone, IAEA, INDC(NDS)-0833, 2021). A site's number counts its element's sites in the structure's order.", "Spin–orbit coupling is left out, which can move the gradients at and beside Pb and Pu. In our tests it moved some heavy elements' by next to nothing, and Bi's in Bi₂Se₃ by over half.", "We haven't compared a gradient at Pb with measurement, so the known error doesn't cover it.", "The gradients are those of the magnetic state, whose order, uneven filling of the orbitals or slight distortion can give a site a gradient or an asymmetry that the structure's symmetry forbids. Where it makes a site's atoms differ, the largest is given. An NQR line leaves out the hyperfine field of that order, which would split it.", "The remaining notes are on the crystal's structure and ground state.", "The crystal's structure is within 0.1 Å of space group P312.", "With spin–orbit coupling a gap in r²SCAN+U is usually too narrow, so it needn't be nearer the real one than the gap without.", "r²SCAN+U can choose the wrong magnetic order, or give one to a crystal that really has none."], "caution": "Some of these results are doubtful; see the notes after them.", "structure": {"cell": {"a": 7.443, "b": 12.913, "c": 7.409, "beta": 90.25}, "sites": [["Cs", "2a", 0, 0, 0], ["Pb", "2b", 0, 0.3333, 0.5], ["Pu", "2b", 0, 0.6662, 0.5], ["Cl", "4c", 0.1298, 0.5089, 0.2919], ["Cl", "4c", 0.1738, 0.8084, 0.2896], ["Cl", "4c", 0.1972, 0.1854, 0.2864]], "relaxed_in": "r²SCAN+U (U = 1 eV on Pu)", "starting_structure": "a calculated one from the Alexandria database"}, "values": {"sites": {"Cs": {"Vzz_1e21_V_per_m2": -1.48, "asymmetry": 0.41, "isotope": "133Cs", "quadrupole_coupling_size_MHz": 0.123, "highest_NQR_line_MHz": 0.026}, "Pb": {"Vzz_1e21_V_per_m2": 3.6, "asymmetry": 0.31}, "Pu": {"Vzz_1e21_V_per_m2": null}, "Cl1": {"Vzz_1e21_V_per_m2": -4.27, "asymmetry": 0.56, "Vzz_axis": "at 90° to its shortest bond (to Pu)", "isotope": "35Cl", "quadrupole_coupling_size_MHz": 8.43, "highest_NQR_line_MHz": 4.43}, "Cl2": {"Vzz_1e21_V_per_m2": -4.42, "asymmetry": 0.58, "Vzz_axis": "at 88° to its shortest bond (to Pu)", "isotope": "35Cl", "quadrupole_coupling_size_MHz": 8.74, "highest_NQR_line_MHz": 4.61}, "Cl3": {"Vzz_1e21_V_per_m2": -3.95, "asymmetry": 0.85, "Vzz_axis": "at 87° to its shortest bond (to Pu)", "isotope": "35Cl", "quadrupole_coupling_size_MHz": 7.79, "highest_NQR_line_MHz": 4.34}}}, "ground_state": {"method": "r²SCAN+U", "program": "dft", "energy_above_hull_meV_per_atom": 22, "magnetic_order": "ferromagnetic", "kind_of_order_is_decided_in_this_method": false}, "notes_on_the_results": {"notes": ["In 10²¹ V/m², Vzz comes out as +7.4 (asymmetry 0.06) at Pu. That isn't given as a value, since the f shell may be partly filled, and this calculation can't be relied on for which of its orbitals are filled.", "By Löwdin's projections, Cl1's p orbital along the axis of Vzz holds 1.88 electrons, and the two across it 1.78 each on average; Cl2's p orbital along the axis of Vzz holds 1.88 electrons, and the two across it 1.78 each on average; Cl3's p orbital along the axis of Vzz holds 1.88 electrons, and the two across it 1.79 each on average. These counts move charge from anions to cations, so they compare only between sites with like neighbours, and to about 0.03 electron. In our tests an imbalance of under 0.2 electron followed the gradient poorly.", "Where the asymmetry is near 1, Vzz's sign and axis say little.", "The remaining notes are on the crystal's structure and ground state.", "The ground state's moments on plutonium are the spins alone, without the orbital moments that spin–orbit coupling brings. The real moments on plutonium, and their order, may be quite different, or they may vanish.", "The magnetic order is undecided, since the lowest states are too close to rank with confidence. The spins lie 7.4 Å or more apart and hardly couple, so they would be paramagnetic at all but the lowest temperatures.", "The electrons with a U may settle in several states, and this is the lowest that a search found in this cell. An order of f orbitals can distort a crystal far more here than it really does.", "The starting and relaxed structures are both distorted forms of one more symmetric crystal, but about different axes of it. The given structure, and any values by direction, are those of one domain of that distortion. A mixture of domains, or warmth, could average the distortion out."]}, "run_times": {"this_property": ["r²SCAN+U single point with electric field gradients (9 atoms, 120 k-points, spin-polarised): 2.5 min on 16 vCPUs (Intel Xeon).", "r²SCAN+U single point (9 atoms, 120 k-points, spin-polarised): 96 s on 16 vCPUs (Intel Xeon).", "Together these used 65 vCPU-minutes."]}}